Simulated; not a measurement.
{"material": "amorphous La₅₇Ti₃₃Al₁₀ oxide", "family": "optical oxide films and glasses", "design": {"base": "La", "second": "Ti", "second_percent": 33, "third": "Al", "third_percent": 10, "fourth": null, "fourth_percent": 0}, "nominal_atomic_percent": {"Al": 3.75, "La": 21.39, "O": 62.48, "Ti": 12.38}, "method": "One cell of this glass, which learned potentials quenched from the melt and DFT then relaxed. One cell's values scatter about the glass's. Springs kept the hot anions from pairing. So fast a quench leaves more disorder than a real glass has, and the composition may really crystallise or unmix. VASP then calculated the cells in r²SCAN+rVV10 at one k-point, without spin. A cell counts as relaxed if no force is over 0.15 eV/Å. A learned potential proposes how the ions follow a strain or a field, and directions in which it slides are pinned. That can leave one cell's modulus a fifth too high. The moduli are Voigt's averages, an upper bound. Neighbours are counted within 1.32 times the cation's usual distance to its three nearest anions, and their means are over the cations. The mean bond length averages each kind of bond's median. The formation energy is from the elements' crystals and molecules, whose runs had their own cutoff and k-meshes, with no correction. The electrons' responses are plain r²SCAN's. The spectrum is of independent electrons on a finer mesh, with the empty bands raised by HSE06's shift. Tauc's line is fitted where α is 30,000 to 200,000 per cm, and no gap is given where it ends well below the cells' lowest transitions. The index is at 633 nm, from ε∞ in a finite field, with that spectrum's dispersion.", "check_against_measurements": {"summary": "Against measurements on dense films and bulk glasses of oxides and oxynitrides, this method's mean error, and its root-mean-square error in a change, were: density 1% low and 5% (45 cases); Young's modulus 18% low and 21% (29 cases); index 1% high and 3% (34 cases); dielectric constant κ 3% low and 37% (76 cases); Tauc gap 13% low and 23% (31 cases, and 1 with no value). Over amorphous materials of all sorts, they were 1% high and 2% for 50 bond lengths, and 1% high and 13% for 53 coordination numbers. No formation energy or thermal conductivity was compared.", "properties": {"density": {"bar": "met", "least_change_taken_as_resolved": "12%"}, "Young's modulus": {"bar": "missed, with an error in a change of 21% (23% among films), against a bar of 11% and 64% for predicting no change", "least_change_taken_as_resolved": "26%"}, "refractive index": {"bar": "missed, with an error in a change of 4.1% among films, against a bar of 3.5% and 19% for predicting no change", "least_change_taken_as_resolved": "7%"}, "dielectric constant κ": {"bar": "missed, with an error in a change of 37% (45% among films), against a bar of 15% and 90% for predicting no change", "least_change_taken_as_resolved": "57%"}, "Tauc gap": {"bar": "missed, with an error in a change of 23%, against a bar of 9% and 39% for predicting no change", "least_change_taken_as_resolved": "26%"}, "mean bond length": {"bar": "missed, with an error in a change of 2.7% among films, against a bar of 2% and 22% for predicting no change", "least_change_taken_as_resolved": "4%"}, "mean coordination number": {"bar": "missed, with an error in a change of 13% (15% among films), against a bar of 10% and 69% for predicting no change", "least_change_taken_as_resolved": "17%"}}}, "known_limit": "In the comparison with measurements, five of nine films with much La or Zr had a calculated κ of 1.6 to 1.8 times the measured one, though two of LaLuO₃ had a third too little. So a rise in κ that comes from adding either may not be real.", "atoms_in_the_cell": {"Al": 4, "La": 22, "O": 63, "Ti": 12}, "density_g_per_cm3": 5.414, "youngs_modulus_gpa": 93.947, "mean_coordination": 6.237, "mean_bond_length_angstrom": 2.28, "formation_energy_ev_per_atom": -3.612, "static_dielectric_constant": 22.665, "refractive_index": 2.088, "tauc_gap_ev": 4.636, "bulk_modulus_gpa": 94.42, "shear_modulus_gpa": 35.208, "electronic_dielectric_constant": 4.205, "hse06_gap_between_levels_at_gamma_ev": 4.541, "failures": [], "structure_from_the_learned_potential": {"cubic_cell_side_angstrom": 11.346, "positions_angstrom": {"Al": [[10.453, 10.35, 7.583], [10.236, 7.465, 8.253], [3.05, 2.854, 7.098], [1.616, 6.104, 7.497]], "La": [[6.144, 3.445, 9.076], [5.12, 10.373, 4.249], [8.807, 9.515, 3.539], [2.515, 5.256, 10.454], [9.962, 4.841, 10.248], [1.101, 8.369, 4.981], [0.305, 7.234, 1.593], [2.177, 0.048, 6.297], [4.503, 11.336, 9.257], [7.384, 1.212, 0.626], [9.505, 1.739, 5.411], [2.202, 10.488, 1.601], [0.9, 1.157, 9.979], [5.938, 2.549, 5.514], [6.812, 7.132, 9.431], [0.291, 3.467, 2.046], [2.93, 4.871, 4.534], [7.206, 10.419, 7.127], [1.667, 8.809, 9.697], [9.708, 9.609, 10.893], [6.276, 6.534, 4.383], [4.189, 8.167, 7.026]], "O": [[8.141, 11.15, 5.016], [0.412, 5.176, 0.43], [5.417, 5.33, 10.242], [4.805, 2.14, 10.638], [4.684, 3.228, 7.444], [2.501, 6.695, 6.003], [2.522, 3.194, 2.784], [9.664, 4.994, 2.853], [10.295, 7.479, 4.209], [6.156, 8.68, 5.568], [9.309, 0.643, 10.369], [10.732, 1.761, 3.489], [8.279, 3.162, 9.895], [10.646, 7.544, 9.966], [0.649, 5.404, 3.818], [7.93, 5.949, 11.21], [2.764, 6.809, 8.691], [6.627, 3.479, 1.07], [0.401, 2.085, 6.455], [0.545, 0.981, 1.084], [9.429, 7.936, 1.522], [6.713, 10.744, 2.245], [3.187, 2.331, 5.386], [2.567, 1.568, 8.208], [3.617, 1.13, 1.623], [7.875, 2.924, 3.8], [8.375, 5.777, 5.236], [4.123, 6.566, 3.257], [5.14, 1.405, 3.71], [0.314, 7.359, 7.255], [9.381, 0.427, 7.503], [5.429, 7.107, 0.847], [10.386, 4.507, 6.14], [2.083, 8.217, 2.712], [2.607, 0.117, 3.851], [3.207, 9.401, 5.371], [4.089, 4.502, 1.0], [9.328, 8.976, 7.905], [0.044, 10.459, 9.064], [0.601, 5.062, 8.732], [9.264, 2.949, 1.254], [5.836, 9.04, 8.6], [5.257, 0.121, 6.419], [0.132, 10.229, 6.187], [3.013, 9.868, 8.075], [10.595, 2.77, 8.786], [2.581, 10.903, 10.602], [7.02, 8.225, 2.691], [6.667, 5.626, 7.485], [8.005, 3.208, 6.973], [2.002, 4.281, 6.918], [2.13, 2.933, 11.15], [11.256, 10.238, 3.162], [0.465, 9.296, 0.426], [7.445, 8.618, 0.003], [5.194, 4.573, 4.84], [2.567, 7.206, 0.359], [5.866, 10.765, 11.151], [9.177, 11.079, 1.604], [4.372, 9.323, 1.922], [7.087, 5.614, 2.283], [9.112, 6.078, 8.27], [7.029, 1.053, 8.805]], "Ti": [[5.77, 5.167, 0.726], [3.372, 1.698, 3.529], [8.82, 1.635, 8.969], [3.697, 2.628, 0.639], [3.73, 7.544, 1.831], [7.798, 7.202, 1.289], [10.72, 0.372, 2.32], [6.083, 9.546, 1.088], [0.143, 3.617, 7.337], [8.283, 5.049, 6.891], [10.244, 5.687, 4.431], [8.133, 3.896, 2.338]]}}, "structure_relaxed_by_dft": {"cubic_cell_side_angstrom": 11.334, "positions_angstrom": {"Al": [[10.448, 10.323, 7.582], [10.228, 7.435, 8.27], [3.049, 2.845, 7.09], [1.617, 6.088, 7.491]], "La": [[6.149, 3.478, 9.063], [5.123, 10.35, 4.227], [8.803, 9.503, 3.52], [2.53, 5.253, 10.438], [9.94, 4.798, 10.267], [1.101, 8.332, 4.973], [0.29, 7.23, 1.569], [2.168, 0.043, 6.277], [4.503, 0.032, 9.201], [7.369, 1.217, 0.626], [9.505, 1.755, 5.421], [2.191, 10.482, 1.611], [0.907, 1.151, 9.981], [5.937, 2.518, 5.522], [6.798, 7.127, 9.411], [0.297, 3.479, 2.062], [2.942, 4.86, 4.527], [7.214, 10.382, 7.101], [1.681, 8.808, 9.699], [9.701, 9.59, 10.88], [6.277, 6.508, 4.397], [4.179, 8.175, 7.013]], "O": [[8.134, 11.148, 5.004], [0.406, 5.164, 0.429], [5.363, 5.347, 10.224], [4.8, 2.177, 10.612], [4.683, 3.177, 7.457], [2.507, 6.678, 6.003], [2.539, 3.203, 2.779], [9.66, 5.009, 2.854], [10.286, 7.482, 4.191], [6.167, 8.667, 5.554], [9.248, 0.606, 10.353], [10.699, 1.775, 3.485], [8.257, 3.129, 9.892], [10.665, 7.53, 9.975], [0.658, 5.401, 3.831], [7.887, 5.93, 11.198], [2.76, 6.805, 8.682], [6.621, 3.473, 1.083], [0.402, 2.076, 6.441], [0.538, 0.987, 1.082], [9.401, 7.927, 1.518], [6.698, 10.725, 2.22], [3.193, 2.333, 5.377], [2.551, 1.562, 8.195], [3.626, 1.135, 1.62], [7.88, 2.918, 3.79], [8.379, 5.793, 5.243], [4.128, 6.56, 3.269], [5.152, 1.391, 3.702], [0.3, 7.322, 7.241], [9.379, 0.409, 7.495], [5.439, 7.118, 0.852], [10.366, 4.484, 6.15], [2.083, 8.2, 2.702], [2.623, 0.116, 3.848], [3.198, 9.376, 5.347], [4.088, 4.511, 1.001], [9.32, 8.957, 7.942], [0.057, 10.445, 9.056], [0.606, 5.041, 8.726], [9.284, 2.992, 1.221], [5.84, 9.043, 8.576], [5.229, 0.097, 6.418], [0.134, 10.197, 6.18], [2.999, 9.864, 8.049], [10.578, 2.751, 8.789], [2.584, 10.896, 10.591], [7.011, 8.212, 2.709], [6.658, 5.63, 7.466], [7.986, 3.205, 6.96], [2.012, 4.276, 6.923], [2.12, 2.937, 11.133], [11.239, 10.237, 3.153], [0.46, 9.308, 0.436], [7.432, 8.623, 11.325], [5.201, 4.556, 4.867], [2.574, 7.2, 0.353], [5.847, 10.784, 11.114], [9.149, 11.074, 1.607], [4.351, 9.32, 1.908], [7.079, 5.607, 2.287], [9.091, 6.062, 8.292], [6.999, 1.056, 8.746]], "Ti": [[5.775, 5.169, 0.72], [3.385, 1.699, 3.516], [8.786, 1.608, 8.951], [3.695, 2.641, 0.639], [3.714, 7.534, 1.837], [7.761, 7.209, 1.291], [10.692, 0.385, 2.314], [6.048, 9.553, 1.052], [0.15, 3.604, 7.347], [8.279, 5.047, 6.891], [10.239, 5.686, 4.433], [8.135, 3.898, 2.333]]}}, "run_times": ["melt and quench on the learned potential PET-MAD-S 1.6 (with VASP's single points, to correct its pressure), 6 runs (96 to 104 atoms): 8,470 to 15,802 s each on 4 vCPUs (AMD EPYC).", "r²SCAN+rVV10 relaxation in VASP, 6 runs (96 to 104 atoms): 485 to 1,118 s each on 16 vCPUs (AMD EPYC, Intel Xeon).", "r²SCAN response to a field in VASP, 4 runs (96 to 101 atoms): 2,272 to 3,753 s each on 16 vCPUs (AMD EPYC).", "r²SCAN+rVV10 force constants in VASP, 4 runs (96 to 101 atoms): 808 to 1,814 s each on 16 vCPUs (AMD EPYC, Intel Xeon).", "r²SCAN+rVV10 elastic constants in VASP, 6 runs (96 to 104 atoms): 1,541 to 2,948 s each on 16 vCPUs (AMD EPYC, Intel Xeon).", "HSE06 levels in VASP, 4 runs (96 to 101 atoms): 325 to 611 s each on 16 vCPUs (AMD EPYC, Intel Xeon).", "r²SCAN optical spectrum in VASP, 4 runs (96 to 101 atoms): 947 to 1,651 s each on 16 vCPUs (AMD EPYC, Intel Xeon)."]}